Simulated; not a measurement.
{"formula": "CaV4O9", "space_group": "P4/n", "property": "lattice thermal conductivity", "of": {"temperature_K": 300}, "method": {"name": "the phonons' Boltzmann equation with three-phonon, four-phonon and isotope scattering but none by spins, and wave-like tunnelling between branches, on forces from r²SCAN+U", "program": "The DFT code, phono3py 4.13 and FourPhonon 1.3, with our own scripts for the force constants", "known_error": "In our test of r²SCAN near 300 K on 44 crystals that are bonded in three dimensions, it lay typically 13% above single crystals' measured values and 50% above polycrystals', and one in ten was off by a factor of 2. None of those was a metal or a magnet, or held hydrogen."}, "notes": ["The conductivity is a mean over directions, for the perfect lattice as it is at 0 K, whether or not that survives to this temperature.", "The force constants were fitted to the forces in 26 randomly displaced supercells, with Born charges found by perturbation theory with PBEsol+U, on the crystal as relaxed in that, with a U of 2.4 eV on V.", "The forces are those of the antiferromagnetic state that was calculated, at 0 K. Heat that the spins carry is left out, and so is their scattering of phonons. That scattering would lower the lattice's part, above all where the spins are disordered. In our test at 300 K, MnF₂, MnO and MnTe, and NiO and Fe₂O₃ with a U, came out at 0.7 to 1.4 times their measured conductivities, but Cr₂O₃ at 3.4 times.", "The strongest bonds set the cubic forces' share, which says little of a loosely held atom.", "The carriers' medians are weighted by the heat that each mode carries, and that of the free path needn't be the product of the other two. These medians follow whichever modes still carry the heat, so more scattering can raise them.", "The carriers' speed along a direction is only its part that way, and the figures that name no direction are of the mean.", "Branches are counted from the lowest at each wavevector.", "The phonons' mesh has 225 wavevectors, and a listed mode's share of the heat is that of all its equivalent wavevectors together. The modes nearest Γ also stand for the longer waves that the mesh misses, so their shares, and those of the lowest frequencies, depend on the mesh.", "Tunnelling between branches is in the conductivity, and is left out of the shares of the heat and of the medians.", "The grains' walls are taken to scatter every phonon. The values by axis within one grain have the bulk crystal's tunnelling.", "An element's sites are numbered in the order in which the structure lists them.", "The heat capacity and the diffusivity too are the vibrations' alone.", "Wavevectors q are in the reciprocal axes of the conventional cell.", "The remaining notes are on the crystal's structure and ground state.", "r²SCAN+U can choose the wrong magnetic order, or give one to a crystal that really has none.", "A U can give moments to a compound with one d electron that really has none, as it does the metal SrVO₃, and VO₂, whose ions really pair."], "caution": "The crystal's structure or ground state is in some doubt; see the notes after the results.", "values": {"conductivity_W_per_m_K": 8.4, "conductivity_by_axis_W_per_m_K": {"a": 10, "b": 10, "c": 4.4}, "isotopically_pure_conductivity_W_per_m_K": 8.4, "conductivity_in_100_nm_grains_W_per_m_K": 5.4, "conductivity_by_axis_within_one_100_nm_grain_W_per_m_K": {"a": 6.6, "b": 6.6, "c": 3.0}, "frequency_below_which_heat_is_carried_in_100_nm_grains_cm-1": {"50%": 86, "90%": 346}, "percent_of_heat_by_the_lowest_three_branches_in_100_nm_grains": 54, "lattice_thermal_diffusivity_mm2_per_s": 3.4, "isochoric_heat_capacity_MJ_per_m3_K": 2.45, "heat_carriers": {"median_free_path_nm": 45, "median_speed_km_per_s": 3.3, "median_lifetime_ps": 11, "percent_of_heat_capacity_that_carries_half_the_heat": 0.87}, "heat_carriers_along_the_best_direction": {"median_speed_km_per_s": 2.7, "median_lifetime_ps": 11, "percent_of_heat_capacity_that_carries_half_the_heat": 0.49}, "heat_carriers_along_the_worst_direction": {"median_speed_km_per_s": 2.0, "median_lifetime_ps": 11, "percent_of_heat_capacity_that_carries_half_the_heat": 0.49}, "frequency_below_which_heat_is_carried_cm-1": {"50%": 66, "90%": 251}, "percent_of_heat_by_frequency_cm-1": {"0 to 50": 26, "50 to 100": 45, "100 to 150": 13, "150 to 200": 4, "200 to 250": 2, "250 to 300": 1, "300 to 350": 2, "350 to 400": 1, "400 to 450": 1, "over 450": 4}, "percent_of_heat_by_branch": {"1": 17, "2": 27, "3": 25, "4": 5, "5": 5, "6": 2, "7 to 84": 20}, "modes_that_carry_the_most_heat": [{"branch": 3, "at": "q = (1/5, 0, 0)", "equivalent_wavevectors": 4, "frequency_cm-1": 59, "speed_km_per_s": 7.0, "lifetime_ps": 29, "percent_of_heat": 7.3}, {"branch": 2, "at": "q = (1/5, 0, 0)", "equivalent_wavevectors": 4, "frequency_cm-1": 33, "speed_km_per_s": 4.8, "lifetime_ps": 51, "percent_of_heat": 5.9}, {"branch": 3, "at": "q = (1/5, 0, 1/9)", "equivalent_wavevectors": 8, "frequency_cm-1": 66, "speed_km_per_s": 6.3, "lifetime_ps": 16, "percent_of_heat": 5.2}, {"branch": 2, "at": "q = (1/5, 0, 1/9)", "equivalent_wavevectors": 8, "frequency_cm-1": 41, "speed_km_per_s": 4.3, "lifetime_ps": 25, "percent_of_heat": 4.1}, {"branch": 2, "at": "q = (1/5, 1/5, 0)", "equivalent_wavevectors": 4, "frequency_cm-1": 49, "speed_km_per_s": 5.0, "lifetime_ps": 36, "percent_of_heat": 4.0}, {"branch": 2, "at": "q = (1/5, 1/5, 1/9)", "equivalent_wavevectors": 8, "frequency_cm-1": 55, "speed_km_per_s": 4.7, "lifetime_ps": 20, "percent_of_heat": 3.3}, {"branch": 1, "at": "q = (1/5, 0, 1/9)", "equivalent_wavevectors": 8, "frequency_cm-1": 31, "speed_km_per_s": 2.9, "lifetime_ps": 40, "percent_of_heat": 2.7}, {"branch": 3, "at": "q = (0, 0, 1/9)", "equivalent_wavevectors": 2, "frequency_cm-1": 28, "speed_km_per_s": 3.8, "lifetime_ps": 60, "percent_of_heat": 2.0}], "heat_capacity_weighted_anharmonic_linewidth_percent_of_frequency": 1.1, "cubic_forces_at_classical_thermal_displacements_percent_of_harmonic": 15, "four_phonon_percent_of_heat_carrying_phonons_scattering": 6, "tunnelling_percent_of_conductivity": 6}, "structure": {"origin_choice": 2, "cell": {"a": 8.302, "c": 5.012}, "sites": [["Ca", "2c", 0.25, 0.25, 0.3363], ["V", "8g", 0.0366, 0.6589, 0.1304], ["O", "2a", 0.25, 0.75, 0], ["O", "8g", 0.0005, 0.3225, 0.5557], ["O", "8g", 0.0435, 0.1431, 0.0338]], "relaxed_in": "r²SCAN+U (U = 1 eV on V)", "starting_structure": "a measured one from the Crystallography Open Database"}, "ground_state": {"method": "r²SCAN+U", "program": "dft", "energy_above_hull_meV_per_atom": 8, "magnetic_order": "antiferromagnetic", "kind_of_order_is_decided_in_this_method": false}, "notes_on_the_results": {"notes": ["The conductivity would be 7% higher without four-phonon scattering, and unchanged in the relaxation-time approximation.", "Our own correction for the longest sound waves, which phono3py's mesh samples poorly, gives 16% of the conductivity.", "Tunnelling isn't calculated again for the mean values without four-phonon scattering, with one isotope of each element and in grains, but is held at 0.46 W/(m K).", "By the fitted force constants, the lowest optical mode at Γ is 121 cm⁻¹, moving the atoms mostly along c, with 52% of its kinetic energy on V and 45% on O (25% on O2 and 20% on O3); and the lowest mode of the waves that double the cell, at X, is 64 cm⁻¹, moving the atoms mostly along c, with 52% of its kinetic energy on V and 38% on O (18% on O2 and 17% on O3).", "A separate calculation of its harmonic spectrum, by frozen waves, found no imaginary mode at its own wavevectors.", "The remaining notes are on the crystal's structure and ground state.", "Learned potentials relaxed some other structures of this formula and put them higher, and DFT didn't calculate them, so one may still be lower.", "The magnetic order is undecided, since the lowest states are too close to rank with confidence."]}, "run_times": {"this_property": ["Drawing of randomly displaced supercells: 5 s on 4 vCPUs (AMD EPYC).", "r²SCAN+U single point, 30 runs (spin-polarised): from 50 s (224 atoms, 1 k-point) to 6.4 min (280 atoms, 4 k-points) on 16 vCPUs (AMD EPYC), summing to 63 min.", "PBEsol+U single point, 3 runs (56 atoms, spin-polarised): from 10 s (3×3×3 k-mesh) to 26 s (64 k-points) on 16 vCPUs (AMD EPYC), summing to 49 s.", "PBEsol+U search for the lowest filling of the orbitals (56 atoms, 4 k-points, spin-polarised, light settings): 19 s on 4 vCPUs (AMD EPYC).", "PBEsol+U relaxation (56 atoms, 3×3×3 k-mesh, spin-polarised, 6 steps): 26 s on 16 vCPUs (AMD EPYC).", "PBEsol+U single point with band energies, 2 runs (56 atoms, 64 k-points, spin-polarised): 30 s (bands at 11 k-points) and 64 s (bands at 29 k-points) on 16 vCPUs (AMD EPYC).", "PBEsol+U DFPT permittivity and Born charges with their ground state (56 atoms, 36 k-points, 144-point k-mesh for the field's response in a reduced basis, spin-polarised): 13 min on 32 vCPUs (AMD EPYC).", "phono3py and FourPhonon, phonon Boltzmann transport with three-phonon scattering and randomly sampled four-phonon processes, after a fit of force constants to given forces (28 atoms, 225 three-phonon q-points): 5.7 min on 16 vCPUs (AMD EPYC).", "Together these used 26 vCPU-hours."]}}